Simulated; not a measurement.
{"formula": "CsMoO2(NO3)3", "space_group": "C2", "property": "elastic stiffness", "method": {"name": "r²SCAN, from the stresses under strains of about 1% with the atoms relaxed, at 0 K", "program": "dft", "known_error": "In our tests of r²SCAN on semiconductors and insulators without moments, the bulk modulus was typically 6% from the measured one (167 crystals), and the shear modulus 4%, mostly too high (57)."}, "notes": ["The constants are the independent ones, in Voigt's notation, with x along a and y in the plane of a and b.", "The first three moduli are a polycrystal's, as Hill's means of Reuss's and Voigt's bounds, and they give the sound speeds and the Debye temperature. The hydrostatic bulk modulus is a single crystal's, in the limit of zero pressure. The minimum conductivity is Cahill's estimate of what vibrations alone would carry in the same solid fully disordered, at high temperature, and isn't the crystal's.", "An elastically stable crystal can still have unstable vibrations.", "The remaining notes are on the crystal's structure and ground state.", "In a wide-gap oxide of Ti, V, Nb, Ta, Mo or W, the gap in r²SCAN is typically 0 to 15% below the measured edge of absorption, by our tests."], "structure": {"cell": {"a": 13.052, "b": 8.397, "c": 10.012, "beta": 114.56}, "sites": [["Cs", "2a", 0, 0, 0], ["Cs", "2b", 0, 0.3918, 0.5], ["Mo", "4c", 0.1951, 0.8877, 0.7113], ["N", "4c", 0.1243, 0.5866, 0.2161], ["N", "4c", 0.1535, 0.0261, 0.4169], ["N", "4c", 0.1765, 0.3521, 0.958], ["O", "4c", 0.0386, 0.6616, 0.1844], ["O", "4c", 0.0938, 0.2954, 0.8605], ["O", "4c", 0.0919, 0.9415, 0.7615], ["O", "4c", 0.115, 0.1327, 0.3281], ["O", "4c", 0.1363, 0.0444, 0.5402], ["O", "4c", 0.1458, 0.4621, 0.2998], ["O", "4c", 0.1543, 0.7141, 0.6192], ["O", "4c", 0.1939, 0.2998, 0.0955], ["O", "4c", 0.1997, 0.6189, 0.1718], ["O", "4c", 0.2029, 0.9084, 0.4047], ["O", "4c", 0.2422, 0.4457, 0.9457]], "relaxed_in": "r²SCAN", "starting_structure": "a calculated one from the Materials Project"}, "values": {"bulk_modulus_GPa": 11.5, "shear_modulus_GPa": 5.7, "young_modulus_GPa": 14.8, "poisson_ratio": 0.29, "elastically_stable": true, "elastic_constants_GPa": {"C11": 20.0, "C12": 6.7, "C13": 5.7, "C22": 16.5, "C23": 10.6, "C33": 24.1, "C44": 4.6, "C55": 5.9, "C66": 7.3, "C15": -3.1, "C25": 0.0, "C35": -1.3, "C46": -0.1}, "density_g_per_cm3": 2.97, "hydrostatic_bulk_modulus_GPa": 11.2, "bulk_modulus_bounds_GPa": [11.2, 11.8], "shear_modulus_bounds_GPa": [5.4, 6.1], "universal_anisotropy_index": 0.64, "bulk_over_shear_modulus": 2.01, "young_moduli_along_x_y_z_GPa": [15.6, 10.6, 17.0], "linear_compressibilities_along_x_y_z_per_TPa": [37.1, 33.0, 19.5], "longitudinal_sound_speed_km_per_s": 2.54, "transverse_sound_speed_km_per_s": 1.39, "mean_sound_speed_km_per_s": 1.55, "debye_temperature_K": 185, "minimum_lattice_thermal_conductivity_W_per_m_K": 0.47}, "ground_state": {"method": "r²SCAN", "program": "dft", "energy_above_hull_meV_per_atom": 0, "magnetic_order": "none"}, "run_times": {"this_property": ["r²SCAN relaxation in a fixed cell for the elastic constants, 9 runs (32 atoms, 45 k-points): from 41 s (7 steps) to 1.9 min (10 steps) on 16 vCPUs (AMD EPYC), summing to 12 min."]}}